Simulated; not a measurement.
{"formula": "C6H4Ag2N2O5", "space_group": "P2_1/c", "property": "point defect", "of": {"defect": "C vacancy", "site": ["C", "4e", 0.3712, 0.1639, 0.285]}, "method": {"name": "HSE06 supercell at one k-point, with the atoms held where r²SCAN+rVV10 left them after a search in PBEsol, and corrected for its size", "program": "VASP 6.6.1, with our DFT code for the band gap and the permittivities, and pydefect 0.10.1 for the correction"}, "notes": ["VASP then ran HSE06 on one of the defect's structures and on the perfect cell, with the atoms held. Those are the states that were stable in r²SCAN or might become so, and the hybrid hasn't tested any other charge. The valence-band top is the perfect cell's highest level, moved by r²SCAN's step from its k-point to the true top, and the gap of 2.9 eV is HSE06's by our DFT code.", "The remaining notes are on the crystal's structure and ground state.", "r²SCAN+rVV10 puts Cu's and Ag's filled d levels too high, so such a compound's gap is typically 0.6 to 1.1 eV too narrow, and can close."], "caution": "Some of these results are doubtful; see the notes after them.", "values": {"host_band_gap_eV": 2.9, "stable_charges": [0], "transition_levels": []}, "structure": {"cell": {"a": 7.328, "b": 15.986, "c": 7.134, "beta": 113.2}, "sites": [["Ag", "4e", 0.0212, 0.1107, 0.4673], ["Ag", "4e", 0.2587, 0.604, 0.8402], ["C", "4e", 0.0412, 0.1891, 0.9873], ["C", "4e", 0.2276, 0.2194, 0.1588], ["C", "4e", 0.352, 0.0697, 0.2712], ["C", "4e", 0.3712, 0.1639, 0.285], ["C", "4e", 0.4225, 0.1697, 0.8276], ["C", "4e", 0.4347, 0.7247, 0.5473], ["O", "4e", 0.0121, 0.1112, 0.9759], ["O", "4e", 0.0681, 0.7423, 0.6337], ["O", "4e", 0.1827, 0.5153, 0.2465], ["O", "4e", 0.2732, 0.0374, 0.3819], ["O", "4e", 0.424, 0.0315, 0.1638], ["N", "4e", 0.255, 0.1981, 0.6834], ["N", "4e", 0.4616, 0.6927, 0.068], ["H", "4e", 0.1632, 0.5072, 0.372], ["H", "4e", 0.3259, 0.5241, 0.2868], ["H", "4e", 0.2993, 0.7031, 0.4263], ["H", "4e", 0.442, 0.1026, 0.8461]], "relaxed_in": "r²SCAN+rVV10", "starting_structure": "a measured one from the Crystallography Open Database"}, "ground_state": {"method": "r²SCAN+rVV10", "program": "our DFT code", "energy_above_hull_meV_per_atom": 235, "magnetic_order": "none"}, "notes_on_the_results": {"notes": ["Charges from +2 to −2 were calculated, in a supercell of 228 atoms whose images lie 12.1 Å apart. There, at one mean-value k-point, away from Γ, VASP relaxed 15 defect structures with PBEsol, and then, with r²SCAN+rVV10, the best at each charge that the defect held. A relaxation stops, often at its first step in the second functional, once it is predicted to gain under 4 meV more in the first or 8 meV in the second, and that gain is counted. One that runs out of steps may have up to 50 meV left. The size correction (after Kumagai and Oba) uses a static permittivity taken as 5.9 to 6.5 by axis. In our DFT code's perturbation theory with r²SCAN a polar vibration is too near zero in frequency to fix the permittivity, and that vibration is taken as real and very soft. Of three sites it is on the one that is lowest at a charge of 0, by 2.31 and 2.70 eV in PBEsol. Its other charges were started only there, and on another site its levels may differ. Of the six sites that C has, only three were calculated.", "The defect is neutral at every Fermi level, with no level found in the gap. No positive state was found to be stable in the gap. No negative state was found to be stable in the gap.", "Counting from the valence-band top, the study from r²SCAN+rVV10's energies, in the same gap, has no level in the gap.", "At a charge of 0, one N atom nearby moves 1.4 Å, into the empty site, and then has 3 C at 1.36 to 1.50 Å.", "At a charge of 0 it has in effect become N on C's site beside a vacancy of N. No barrier to that change was calculated, so a plain vacancy may persist, with other levels. Only the nearest neighbours are listed, so longer bonds may be left out.", "HSE06 often makes so wide a gap too narrow, by a few tenths of an eV or, in the widest, by over 2 eV, so levels may lie further from one edge or both than is given, and one just inside the true gap may be missed.", "The remaining notes are on the crystal's structure and ground state.", "Its volume ends 7% smaller than in the measured structure from which it began."], "on_the_method": {"known_error": "This sort of defect wasn't checked systematically, but donors' levels deeper than 0.1 eV were 0.3 eV from measured ones on average, and anion vacancies' 0.5 eV."}}, "run_times": {"this_property": ["Our DFT code, r²SCAN single point, 2 runs (76 atoms): 12 s (16 k-points) and 37 s (60 k-points) on 16 vCPUs (AMD EPYC).", "Our DFT code, r²SCAN single point with band energies, 3 runs (76 atoms): from 24 s (24 k-points, bands at 4 k-points) to 32 s (16 k-points, bands at 49 k-points) on 16 vCPUs (AMD EPYC), summing to 81 s.", "Our DFT code, HSE06 single point with band energies (76 atoms, 12 k-points, bands at 2 k-points): 6.3 min on 32 vCPUs (AMD EPYC).", "Our DFT code, r²SCAN DFPT Γ-point phonons, permittivity and Born charges with their ground state (76 atoms, 20 k-points, further k-points of its own for the field's response): 24 min on 16 vCPUs (AMD EPYC).", "Our DFT code, r²SCAN DFPT Γ-point phonons with their ground state (76 atoms, 84 k-points): 37 min on 16 vCPUs (Intel Xeon).", "pydefect, finite-size charge corrections, 10 runs: 3 to 5 s each on 4 vCPUs, summing to 39 s.", "Its runs, timed or not, include those on the perfect crystal, and the semilocal search for the defect's structures."]}}